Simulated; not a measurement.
{"formula": "Bi3Cu2Sb3O14", "space_group": "C2/m", "property": "relaxed structure and formation energy", "method": {"name": "r²SCAN+U (U = 3 eV on Cu)", "program": "dft", "known_error": "On oxides, oxysalts and halides of mono- and divalent Cu in our tests, each left out of the fit of its elements' energies, it missed measured formation enthalpies by 0.02 eV per atom on average. Its competing phases and elements may have used one too. Put on one zero, their energies agreed within 0.13 meV per atom in nine of ten, but about one magnetic run in fifty ended in another state."}, "notes": ["A learned potential took the relaxation's first steps, and DFT finished it. No distortion of lower symmetry was looked for, except any that an order of spins or orbitals brings, so the crystal may be unstable against one.", "The values with spin–orbit coupling rest on a further run, with no atom moved and the spins started along c. All the others leave it out. In our tests on four compounds of Pb, formation energies lay 0.12 eV per atom below measured enthalpies on average without the coupling, and 0.03 below with it.", "The hull is built from a list of measured and predicted phases of these elements, in the same method. Most of those were relaxed by a learned potential and then loosely by DFT, which in a few left the potential's cell as it was.", "The energies of the metals with a U, and of O₂, F₂ and Cl₂, each have a shift that is fitted to measured formation enthalpies.", "A label such as Bi1 counts that element's sites, in the structure's order.", "Its gap is called direct or indirect in the zone of the magnetic cell, which is twice as large as the crystal's primitive cell and folds its bands.", "In our tests on ten oxides and oxychlorides of divalent Cu, the gap in r²SCAN with a U missed measured ones by 0.4 eV on average, and was from 1.0 too narrow to 0.4 too wide.", "r²SCAN+U can choose the wrong magnetic order, or give one to a crystal that really has none.", "Where Cu is beyond divalent, the gap and the moments can be false: r²SCAN with a U gave both to LaCuO₃, whose films are paramagnetic metals (Wang et al., arXiv:2504.07369, 2025).", "With a U, an order of the d orbitals can distort a crystal far more than it really does."], "caution": "Some of these results are doubtful; see the notes after them.", "values": {"formation_energy_eV_per_atom": -1.424, "energy_above_hull_meV_per_atom": 45, "band_gap_eV": 1.02, "gap_is_direct": false, "least_direct_gap_eV": 1.05, "density_g_per_cm3": 7.98, "volume_Å3_per_atom": 12.71, "magnetic_order": "antiferromagnetic", "kind_of_order_is_decided_in_this_method": true, "net_moment_μB_per_formula_unit": 0.0, "formation_energy_with_spin_orbit_eV_per_atom": -1.347, "band_gap_with_spin_orbit_eV": 1.0, "dimensions_of_bonding": 3, "is_polar": false, "nearest_neighbours_Å": {"Cu–O": 1.88, "Sb–O": 1.94, "Bi–O": 2.38}, "neighbours": {"Bi1 and Bi2": "8 O at 2.38 to 2.68 Å", "Cu1": "6 O (2 at 1.99 and 4 at 2.16 Å) [CuO₆ octahedron, angles 78 to 102°]", "Cu2": "8 O (2 at 1.88, 2 at 2.53 and 4 at 2.67 Å, the nearest two 180° apart)", "Sb1 and Sb2": "6 O at 1.94 to 2.02 Å [SbO₆ octahedron, angles 84 to 96°]", "O1": "1 Cu at 1.88 Å and 3 Bi (1 at 2.38 and 2 at 2.39 Å)", "O2 and O4": "2 Sb at 1.98 to 2.02 Å (137 to 138° apart), 1 Cu at 2.53 to 2.67 Å and 1 Bi at 2.56 to 2.68 Å", "O3 and O5": "1 Sb at 1.94 to 1.97 Å, 1 Cu at 1.99 to 2.16 Å (Sb–O–Cu 125 to 129°) and 2 Bi at 2.48 to 2.57 Å"}, "shortest_distances_of_other_pairs_Å": {"Bi–Cu": 3.58, "Bi–Sb": 3.58, "Cu–Sb": 3.58, "Bi–Bi": 3.71, "Sb–Sb": 3.71}, "lowest_mixture_of_other_formulas": [{"formula": "BiSbO4", "space_group": "C2/c", "share_of_atoms": 0.818, "formation_energy_eV_per_atom": -1.614, "structure_is_from": "the Materials Project"}, {"formula": "CuO", "space_group": "C2/c", "share_of_atoms": 0.182, "formation_energy_eV_per_atom": -0.813, "structure_is_from": "the Materials Project"}], "energy_above_that_mixture_meV_per_atom": 45}, "structure": {"cell": {"a": 12.485, "b": 7.504, "c": 7.159, "beta": 123.51}, "sites": [["Bi", "2a", 0, 0, 0], ["Bi", "4f", 0.25, 0.25, 0.5], ["Cu", "2b", 0, 0.5, 0], ["Cu", "2c", 0, 0, 0.5], ["Sb", "2d", 0, 0.5, 0.5], ["Sb", "4e", 0.25, 0.25, 0], ["O", "4i", 0.1099, 0, 0.3969], ["O", "4i", 0.1815, 0, 0.9089], ["O", "4i", 0.4189, 0, 0.6704], ["O", "8j", 0.1232, 0.307, 0.6779], ["O", "8j", 0.1281, 0.2758, 0.0858]], "relaxed_in": "r²SCAN+U (U = 3 eV on Cu)", "before_relaxation": {"source": "a calculated one from the Materials Project", "space_group": "R-3m", "cell": {"a": 7.523, "c": 17.614}, "sites": [["Bi", "9d", 0.5, 0, 0.5], ["Cu", "3a", 0, 0, 0], ["Cu", "3b", 0, 0, 0.5], ["Sb", "9e", 0.5, 0, 0], ["O", "6c", 0, 0, 0.1094], ["O", "18h", 0.1308, 0.8692, 0.6911], ["O", "18h", 0.1399, 0.8601, 0.4438]]}}, "notes_on_the_results": {"notes": ["The crystal's relaxation began in space group R-3m with 22 atoms in the primitive cell, and didn't keep that symmetry.", "Through its 8 O, each Bi shares edges with 4 Bi, 4 Cu and 4 Sb. Through its 6 O, Cu1 shares edges with 6 Bi, and corners with 6 Sb. Through its 8 O, Cu2 shares edges with 6 Bi and 6 Sb. Through its 6 O, each Sb shares edges with 4 Bi and 2 Cu, and corners with 2 Cu and 4 Sb (Sb–O–Sb 137 to 138°).", "The formation energy is relative to rhombohedral Bi, Cu's fitted energy, rhombohedral Sb and O₂'s fitted energy.", "No other structure of this formula was found to lie lower.", "Occupations of the d shells' natural orbitals, out of 1 for each spin, with U = 3 eV on Cu: Cu2, majority 1.00 × 4, 0.98 and minority 1.00 × 4, 0.30; Cu1, majority 1.00 × 3, 0.99 × 2 and minority 1.00 × 2, 0.99 × 2, 0.27.", "The electrons with a U may settle in several states, and this is the lowest that a search found in this cell. The orbitals with a U have less symmetry than the starting structure, and the atoms were free to follow."]}, "run_times": {"relaxation_and_ground_state": ["The learned potential PET-MAD, first guess at the structure, which DFT may not use (22 atoms): 22 s on 4 vCPUs (AMD EPYC).", "r²SCAN+U single point (22 atoms, 50 k-points, spin-polarised): 49 s on 4 vCPUs (AMD EPYC).", "r²SCAN+U search for the lowest filling of the orbitals, 3 runs (spin-polarised, light settings): from 56 s (44 atoms, 4 k-points) to 3.4 min (22 atoms, 2×2×2 k-mesh) on 4 vCPUs (AMD EPYC), summing to 7.5 min.", "r²SCAN+U single point, 8 runs (22 atoms): from 22 s (4×4×4 k-mesh, light settings) to 48 s (50 k-points, spin-polarised) on 4 vCPUs (AMD EPYC), summing to 5.0 min.", "r²SCAN+U single point, 14 runs (spin-polarised): from 12 s (22 atoms, 4×4×4 k-mesh, light settings) to 45 s (44 atoms, 72 k-points) on 16 vCPUs (AMD EPYC), summing to 5.8 min.", "r²SCAN+U relaxation, 6 runs (22 atoms, spin-polarised): from 27 s (4×4×4 k-mesh, 6 steps) to 40 s (4×4×4 k-mesh, 7 steps) on 16 vCPUs (AMD EPYC), summing to 3.2 min.", "r²SCAN+U single point with band energies, 3 runs (44 atoms, spin-polarised): from 22 s (12 k-points, bands at 12 k-points) to 71 s (72 k-points, bands at 54 k-points) on 16 vCPUs (AMD EPYC), summing to 2.4 min.", "r²SCAN+U+SOC single point with band energies (44 atoms, 12 k-points, bands at 12 k-points): 8.2 min on 16 vCPUs (AMD EPYC).", "Together these used 6.2 vCPU-hours."]}}